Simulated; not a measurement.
{"formula": "Ta2C", "space_group": "Pnnm", "property": "electron–phonon coupling and superconductivity", "method": {"name": "Harmonic phonons and their coupling to the electrons by linear response in PBEsol, with spin–orbit coupling, and then the isotropic Eliashberg equations, with an assumed μ* of 0.13, the conventional value (arXiv:cond-mat/9604124), which we take at the phonons' root mean square energy", "program": "dft", "known_error": "In our tests on 11 heavy superconductors it gave 0.4 to 3.4 times the measured transition temperatures, and typically 0.8 times."}, "notes": ["The mesh of phonons stands for a supercell 12 Å wide. The electrons' smearing of 0.4 eV, with which the phonons were calculated, can hide a weak charge-density wave. For the sums over the Fermi surface, the phonons and their coupling were interpolated onto a much denser mesh.", "A transition temperature of zero means that none was found down to 0.1 K.", "It's in PBEsol since we don't run r²SCAN's linear response with spin–orbit coupling."], "caution": "Some of these results are doubtful; see the notes after them.", "structure": {"cell": {"a": 4.902, "b": 5.511, "c": 3.06}, "sites": [["Ta", "4g", 0.2419, 0.3449, 0], ["C", "2a", 0, 0, 0]], "relaxed_in": "r²SCAN", "starting_structure": "a calculated one from the Alexandria database"}, "values": {"electron_phonon_coupling_lambda": 0.21, "lambda_by_the_element_that_moves": {"Ta": 0.18, "C": 0.03}, "three_lowest_branches_share_of_lambda_percent": 27, "most_strongly_coupled_share_of_the_zone_that_gives_half_of_lambda_percent": 27, "superconducting_temperature_K": 0.0, "superconducting_temperature_at_other_mu_star_K": {"0.10": 0, "0.16": 0}, "superconducting_temperature_anisotropic_K": 0.0, "sommerfeld_coefficient_with_phonon_enhancement_mJ_per_K2_per_mol_of_formula_units": 2.0, "states_of_both_spins_at_fermi_level_per_eV_per_atom": 0.24, "plasma_energy_eV": 2.5, "root_mean_square_fermi_speed_1e6_m_per_s": 0.37, "coupling_weighted_logarithmic_mean_phonon_energy_meV": 22, "coupling_weighted_root_mean_square_phonon_energy_meV": 36, "lambda_times_mean_square_phonon_energy_meV2": 280, "phonon_energy_below_which_half_of_lambda_lies_meV": 19, "highest_phonon_energy_meV": 92}, "measured": ["Measured on Ta2C (P-3m1): superconducting temperature 3.26 K."], "ground_state": {"method": "r²SCAN", "program": "dft", "energy_above_hull_meV_per_atom": 44, "magnetic_order": "none"}, "notes_on_the_results": {"notes": ["The values aren't for the structure given, but for the one to which it relaxes again in PBEsol without spin–orbit coupling, where its volume is 1.5% smaller.", "With an eighth of the points on the mesh for the Fermi surface, λ comes out 2% higher. The full mesh's density of states is within 3% of the converged one. The phonons' own mesh wasn't refined.", "The remaining notes are on the crystal's structure and ground state.", "The crystal lies 44 meV per atom above another structure of this formula, a measured one (COD 8101059) in space group P-3m1."]}, "run_times": {"this_property": ["PBEsol single point, 2 runs (6 atoms): 3 s (108 k-points) and 5 s (1,092 k-points) on 4 vCPUs (AMD EPYC).", "PBEsol relaxation (6 atoms, 450 k-points, 9 steps): 13 s on 4 vCPUs (AMD EPYC).", "PBEsol+SOC DFPT electron–phonon coupling with its ground state, Boltzmann resistivity and Eliashberg equations (6 atoms, 432 k-points, 16-point q-mesh, 5,488-point fine k- and q-mesh): 28 min on 60 vCPUs (AMD EPYC).", "Together these used 29 vCPU-hours."]}}